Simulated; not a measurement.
{"formula": "MgAu2Zn4", "space_group": "P4_2/mnm", "property": "Bader charges", "method": {"name": "r²SCAN, with Bader's analysis of the density", "program": "our DFT code", "known_error": "In our tests on over 100 crystals, our DFT code's and VASP's mean charges of an element differed by 0.01 e in the median, and by about 0.3 e at most, in perchlorates, where our DFT code's match a calculation with all the electrons."}, "notes": ["A Bader charge is not an oxidation state: in a salt it's usually smaller, and in an alloy it also counts how the atoms share the space.", "Our own script averages the atoms' charges, and gives any maximum of the density on a bond between two like atoms of a non-metal or metalloid to those atoms.", "Electrons between the atoms, as in an electride, count as an atom's unless the density has a maximum there.", "The values leave out spin–orbit coupling."], "structure": {"cell": {"a": 7.435, "c": 4.218}, "sites": [["Mg", "2a", 0, 0, 0], ["Au", "4f", 0.3221, 0.3221, 0], ["Zn", "8i", 0.129, 0.6163, 0]], "relaxed_in": "r²SCAN", "starting_structure": "a calculated one from the Alexandria database"}, "values": {"mean_charges_e": {"Mg": 1.61, "Au": -1.3, "Zn": 0.25}, "mean_basin_volumes_Å3": {"Mg": 6.8, "Au": 27.0, "Zn": 13.9}}, "ground_state": {"method": "r²SCAN", "program": "our DFT code", "energy_above_hull_meV_per_atom": 24, "magnetic_order": "none"}, "run_times": {"this_property": ["Our DFT code, r²SCAN single point with Bader charges (14 atoms, 384 k-points): 46 s on 4 vCPUs (AMD EPYC)."]}}